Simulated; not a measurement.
{"material": "amorphous SiO₂/largely crystalline HfO₂ with an oxide layer of 75% Sr and 25% Nd", "family": "dipole layers between amorphous silica and largely crystalline hafnia", "design": {"dopant": "Nd", "codopant": "Sr", "share": 75}, "added_cations_1e14_per_cm2": {"Nd": 1.81, "Sr": 5.44}, "method": "Learned potentials made this structure. NEP89 quenched the two films, and PET-MAD relaxed them, and then, with every mass set to 25 u, melted the middle of the stack at 5000 K, held it at 3200 K for 4.5 ps, cooled it to 1400 K in 9 ps and then to 100 K, and relaxed it. r²SCAN in our DFT code at 500 eV (PAW, Γ point, dipole correction) then relaxed it for up to 12 steps, towards 0.12 eV/Å. Atoms tagged 0 stayed where the potentials put them, and those tagged 2 moved as one body. The undoped stacks' and crystalline oxides' values were calculated beforehand in our DFT code, with the same PAW files. A threshold shift is the vacuum step of a blank, which is the same stack with a layer of HfO₂, less this stack's. The learned potential is poor for open 4f shells, so it melted La in place of Nd, and only the DFT relaxation tells the two apart. There Nd is trivalent, with its 4f electrons held in the core, so their levels are left out of the gap.", "check_against_measurements": "This method missed its check: for six elements, differences between mean shifts were 0.32 V off, where 0.25 was allowed and predicting no change gives 0.44. That supports a large change's direction, and not its size. The other quantities are unchecked. No measured shift was compared for Nd. Measured with Sr alone, in other stacks: the most negative of five caps of unknown dose (Kirsch et al., Applied Physics Letters, 2008), whose shifts were 0.25 to 0.6 V in size (Sivasubramani et al., VLSI Symposium 2007).", "limits": "There is no silicon channel, gate metal or fixed charge, and the layer was put at the interface by hand. The potentials have no explicit long-range electrostatics. PET-MAD's energies favour large dipoles more than r²SCAN's do, so it probably exaggerates differences between layers. The slab's free faces can set its gap. The melt's height is fixed by an assumed volume for each oxide, which the added thickness mostly repeats.", "note": "This is one small glass. Its step scatters from glass to glass by 0.6 to 1.2 V, depending on the layer, so only the mean of many is a prediction. A state's shares are as our DFT code divides it among the atoms, and another division would give other shares.", "caution": "Some of these results are doubtful; see the notes after them.", "zero_of_the_shifts": "The blank only adds HfO₂ to HfO₂, which should shift nothing, yet its vacuum step lies 0.26 ± 0.05 V from that of the stack with no layer, for an unknown cause. So the zero of these shifts is unsure by about that much, and those from the blank were mostly more negative than the measured ones.", "threshold_shift_of_all_cells_V": {"mean": -0.955, "standard_error": 0.083, "cells": 128, "mean_from_the_stack_with_no_layer": -0.69}, "r2SCAN": {"vacuum_step_hafnia_less_silica_eV": 0.237, "slab_gap_eV": 3.775, "highest_filled_state_shares": {"Si": 0.0, "O": 0.93, "Hf": 0.04, "Nd": 0.0, "Sr": 0.02}, "lowest_empty_state_shares": {"Si": 0.3, "O": 0.65, "Hf": 0.0, "Nd": 0.0, "Sr": 0.04}, "threshold_shift_V": -2.103, "largest_force_left_eV_per_angstrom": 0.104, "dopants": {"Nd": {"effective_coordination_number": 4.88, "oxygen_bond_angstrom": 2.361, "share_of_its_oxygens_on_Si": 0.3, "share_of_its_oxygens_on_Hf": 0.7}, "Sr": {"effective_coordination_number": 5.4, "oxygen_bond_angstrom": 2.53, "share_of_its_oxygens_on_Si": 0.52, "share_of_its_oxygens_on_Hf": 0.48}}, "Si_O_Si_bridges": 44, "oxygens_on_one_Si": 8, "O_O_bonds": 0}, "structure_from_the_learned_potentials": {"cell_angstrom": [10.5, 10.5, 29.0], "elements": "Si O O O O Si O Si O O O O O O O O Si O O O O Si Si O Si Si Si Si O O O O O O O O O Si O O O Si Si O O O Si O Si Si Si Si O O Si O O O O O O O Si Si O O Si Si O Si O O O O O O O Hf O O O O O O Hf Hf Hf Hf Hf Hf Hf O O Hf Hf Hf Hf Hf Hf Hf Hf Hf Hf O O O O O Hf O O O Hf O O Hf O O O O O O O O O O O O O Hf O O Hf O O O O O Hf O O O O O O Nd Sr Sr O Sr Sr O O Nd O O O Sr Sr O O", "tags": "00000110011001011111111110001000100000011011111001110100100101001111111022111212111212111222212111111221221221112122111222122212221122221112211211111111111111111", "positions_angstrom": [[9.438, 1.567, 7.236], [3.667, 6.087, 7.395], [10.252, 8.343, 5.615], [7.912, 2.169, 7.388], [0.241, 3.894, 8.517], [2.604, 9.43, 11.071], [6.203, 10.111, 14.213], [0.986, 3.529, 7.143], [6.335, 0.138, 7.15], [7.252, 3.876, 12.351], [8.165, 0.494, 9.912], [3.45, 8.221, 8.918], [4.907, 9.695, 5.258], [5.238, 4.625, 13.914], [9.073, 8.654, 8.114], [0.433, 0.99, 13.825], [1.81, 6.495, 11.426], [9.414, 8.252, 13.552], [0.798, 6.546, 12.712], [6.221, 9.354, 10.058], [10.264, 9.374, 9.951], [9.764, 7.131, 12.524], [9.778, 1.494, 12.814], [3.206, 5.928, 11.887], [10.268, 5.023, 9.559], [6.342, 1.71, 7.505], [2.511, 9.424, 8.328], [1.383, 8.343, 5.819], [4.113, 8.918, 11.378], [2.467, 2.821, 7.266], [5.47, 8.047, 7.198], [5.261, 2.635, 6.689], [9.712, 3.144, 12.996], [9.355, 0.16, 6.455], [1.267, 4.969, 6.469], [10.402, 2.577, 6.38], [9.43, 6.233, 8.855], [3.481, 10.419, 5.67], [10.253, 1.352, 8.63], [2.256, 10.246, 9.676], [5.311, 6.867, 9.609], [2.72, 5.62, 6.149], [6.699, 0.829, 13.302], [9.288, 4.312, 10.659], [5.959, 1.568, 9.14], [6.067, 7.268, 12.028], [6.641, 3.806, 13.974], [7.583, 8.795, 5.87], [6.082, 9.27, 6.335], [6.588, 0.448, 10.204], [5.449, 8.13, 10.846], [9.568, 7.894, 9.458], [2.229, 6.995, 5.385], [2.188, 0.019, 12.149], [9.071, 9.065, 6.526], [2.196, 9.582, 5.1], [2.933, 2.048, 13.78], [1.453, 8.596, 7.425], [3.56, 4.339, 5.482], [9.268, 7.418, 10.987], [3.37, 10.364, 7.31], [1.75, 8.057, 10.993], [4.518, 7.212, 8.207], [3.714, 2.834, 6.169], [10.203, 1.18, 11.291], [8.944, 5.737, 12.889], [2.079, 0.722, 13.607], [8.828, 4.276, 12.205], [6.251, 2.21, 14.084], [9.774, 0.428, 9.92], [6.223, 0.9, 11.728], [3.457, 1.497, 5.239], [0.224, 9.823, 21.874], [3.729, 2.049, 22.082], [1.984, 5.756, 19.344], [8.668, 8.097, 16.196], [5.225, 0.466, 19.744], [7.227, 0.577, 23.462], [5.478, 3.374, 20.255], [7.223, 9.823, 21.875], [7.157, 3.405, 18.262], [5.439, 5.868, 19.728], [9.005, 6.043, 19.826], [5.475, 6.984, 23.893], [7.25, 4.884, 19.694], [3.727, 0.575, 23.461], [8.947, 2.279, 18.414], [7.03, 9.732, 19.793], [1.973, 6.214, 17.217], [1.975, 8.414, 22.358], [8.976, 3.167, 22.378], [8.974, 4.541, 23.847], [1.977, 1.727, 23.898], [8.937, 7.457, 18.025], [5.476, 8.414, 22.358], [0.399, 9.717, 19.667], [1.743, 2.13, 18.533], [5.622, 2.046, 18.604], [5.5, 7.052, 17.89], [3.76, 4.665, 19.65], [3.727, 9.525, 19.772], [7.225, 5.833, 23.472], [3.725, 5.834, 23.472], [5.487, 8.494, 20.308], [8.975, 6.983, 23.893], [5.474, 9.788, 23.825], [7.0, 8.662, 18.131], [1.973, 4.541, 23.847], [5.477, 3.166, 22.379], [2.321, 0.291, 19.075], [2.085, 4.872, 15.758], [10.428, 1.101, 19.184], [0.225, 5.833, 23.471], [3.954, 5.659, 17.696], [3.724, 4.574, 21.893], [0.226, 0.577, 23.461], [8.961, 3.482, 20.222], [9.089, 1.828, 16.539], [4.105, 8.598, 18.066], [0.224, 4.575, 21.891], [5.475, 4.542, 23.846], [7.226, 4.576, 21.892], [1.976, 8.556, 20.282], [0.226, 2.052, 22.082], [8.978, 9.786, 23.826], [1.974, 6.983, 23.891], [5.203, 1.198, 16.816], [3.726, 7.297, 22.076], [0.225, 7.297, 22.074], [8.976, 8.412, 22.358], [7.3, 6.087, 17.929], [0.165, 3.53, 18.191], [1.978, 3.166, 22.378], [8.977, 1.726, 23.9], [7.225, 7.296, 22.075], [7.228, 2.051, 22.084], [1.95, 3.368, 20.239], [10.455, 6.073, 17.603], [0.155, 4.89, 19.714], [5.478, 1.726, 23.9], [1.977, 9.788, 23.826], [0.04, 8.828, 17.985], [8.95, 8.883, 20.101], [3.721, 9.822, 21.873], [3.747, 3.022, 18.348], [4.202, 9.592, 15.957], [0.31, 9.049, 15.456], [7.302, 7.084, 14.467], [1.111, 5.614, 10.252], [5.268, 4.988, 11.343], [3.524, 6.408, 14.294], [7.742, 4.406, 14.925], [2.427, 10.051, 14.65], [3.688, 3.012, 15.705], [7.51, 0.856, 18.702], [8.36, 0.862, 13.274], [5.326, 7.486, 15.89], [10.174, 3.798, 15.643], [7.609, 10.447, 16.289], [2.297, 7.708, 16.024], [1.917, 1.989, 16.601]]}, "structure_after_r2SCAN": {"cell_angstrom": [10.5, 10.5, 29.0], "elements": "Si O O O O Si O Si O O O O O O O O Si O O O O Si Si O Si Si Si Si O O O O O O O O O Si O O O Si Si O O O Si O Si Si Si Si O O Si O O O O O O O Si Si O O Si Si O Si O O O O O O O Hf O O O O O O Hf Hf Hf Hf Hf Hf Hf O O Hf Hf Hf Hf Hf Hf Hf Hf Hf Hf O O O O O Hf O O O Hf O O Hf O O O O O O O O O O O O O Hf O O Hf O O O O O Hf O O O O O O Nd Sr Sr O Sr Sr O O Nd O O O Sr Sr O O", "tags": "00000110011001011111111110001000100000011011111001110100100101001111111022111212111212111222212111111221221221112122111222122212221122221112211211111111111111111", "positions_angstrom": [[9.438, 1.567, 7.236], [3.667, 6.087, 7.395], [10.252, 8.343, 5.615], [7.912, 2.169, 7.388], [0.241, 3.894, 8.517], [2.598, 9.437, 11.086], [6.088, 10.086, 14.172], [0.986, 3.529, 7.143], [6.335, 0.138, 7.15], [7.188, 3.847, 12.315], [8.14, 0.471, 9.865], [3.45, 8.221, 8.918], [4.907, 9.695, 5.258], [5.198, 4.58, 13.933], [9.073, 8.654, 8.114], [0.341, 0.952, 13.795], [1.766, 6.505, 11.442], [9.322, 8.233, 13.548], [0.72, 6.549, 12.689], [6.199, 9.334, 10.012], [10.248, 9.362, 9.948], [9.682, 7.119, 12.525], [9.696, 1.458, 12.779], [3.158, 5.945, 11.918], [10.257, 5.018, 9.566], [6.342, 1.71, 7.505], [2.511, 9.424, 8.328], [1.383, 8.343, 5.819], [4.112, 8.931, 11.371], [2.467, 2.821, 7.266], [5.47, 8.047, 7.198], [5.261, 2.635, 6.689], [9.64, 3.103, 12.954], [9.355, 0.16, 6.455], [1.267, 4.969, 6.469], [10.402, 2.577, 6.38], [9.43, 6.233, 8.855], [3.481, 10.419, 5.67], [10.253, 1.352, 8.63], [2.26, 10.243, 9.676], [5.301, 6.856, 9.602], [2.72, 5.62, 6.149], [6.621, 0.786, 13.263], [9.262, 4.304, 10.645], [5.94, 1.559, 9.121], [6.057, 7.253, 12.009], [6.595, 3.752, 13.956], [7.583, 8.795, 5.87], [6.082, 9.27, 6.335], [6.565, 0.426, 10.175], [5.438, 8.124, 10.839], [9.544, 7.882, 9.465], [2.229, 6.995, 5.385], [2.174, 0.021, 12.162], [9.071, 9.065, 6.526], [2.196, 9.582, 5.1], [2.767, 2.146, 13.715], [1.453, 8.596, 7.425], [3.56, 4.339, 5.482], [9.214, 7.413, 10.98], [3.37, 10.364, 7.31], [1.744, 8.066, 11.004], [4.518, 7.212, 8.207], [3.714, 2.834, 6.169], [10.163, 1.168, 11.268], [8.88, 5.712, 12.863], [2.001, 0.765, 13.6], [8.764, 4.254, 12.185], [6.192, 2.166, 14.04], [9.751, 0.41, 9.905], [6.164, 0.87, 11.685], [3.457, 1.497, 5.239], [0.038, 9.81, 21.778], [3.543, 2.036, 21.986], [1.836, 5.755, 19.304], [8.564, 8.089, 16.171], [5.051, 0.47, 19.665], [7.041, 0.564, 23.367], [5.29, 3.344, 20.156], [7.037, 9.81, 21.78], [6.974, 3.409, 18.159], [5.287, 5.85, 19.683], [8.836, 6.043, 19.78], [5.289, 6.97, 23.798], [7.097, 4.874, 19.615], [3.541, 0.562, 23.366], [8.767, 2.292, 18.313], [6.842, 9.745, 19.708], [1.844, 6.236, 17.172], [1.79, 8.401, 22.263], [8.79, 3.154, 22.282], [8.788, 4.528, 23.752], [1.791, 1.714, 23.802], [8.809, 7.481, 18.02], [5.29, 8.4, 22.262], [0.232, 9.755, 19.594], [1.548, 2.144, 18.45], [5.448, 2.038, 18.518], [5.35, 7.094, 17.91], [3.601, 4.659, 19.57], [3.535, 9.548, 19.676], [7.039, 5.82, 23.377], [3.539, 5.821, 23.377], [5.301, 8.476, 20.183], [8.789, 6.969, 23.798], [5.288, 9.775, 23.73], [6.836, 8.698, 18.039], [1.788, 4.528, 23.751], [5.291, 3.152, 22.283], [2.133, 0.309, 18.982], [2.021, 4.867, 15.746], [10.248, 1.134, 19.118], [0.039, 5.82, 23.376], [3.806, 5.704, 17.668], [3.538, 4.56, 21.798], [0.04, 0.564, 23.366], [8.777, 3.477, 20.126], [8.967, 1.745, 16.467], [3.944, 8.656, 17.961], [0.039, 4.562, 21.796], [5.289, 4.529, 23.751], [7.04, 4.562, 21.796], [1.801, 8.568, 20.185], [0.04, 2.039, 21.987], [8.792, 9.773, 23.731], [1.788, 6.97, 23.796], [4.979, 1.182, 16.72], [3.54, 7.284, 21.981], [0.039, 7.283, 21.979], [8.79, 8.399, 22.263], [7.147, 6.121, 17.885], [-0.028, 3.546, 18.091], [1.792, 3.153, 22.283], [8.791, 1.712, 23.804], [7.039, 7.283, 21.98], [7.042, 2.038, 21.988], [1.769, 3.359, 20.137], [10.338, 6.116, 17.614], [-0.009, 4.899, 19.629], [5.293, 1.713, 23.805], [1.791, 9.775, 23.731], [-0.099, 8.866, 17.914], [8.774, 8.874, 19.988], [3.535, 9.809, 21.778], [3.571, 3.03, 18.228], [4.162, 9.563, 15.872], [0.225, 9.077, 15.434], [7.251, 6.953, 14.551], [1.099, 5.624, 10.244], [5.209, 4.999, 11.374], [3.476, 6.358, 14.336], [7.732, 4.322, 14.881], [2.373, 10.154, 14.69], [3.534, 2.968, 15.693], [7.331, 0.873, 18.627], [8.282, 0.807, 13.208], [5.227, 7.466, 15.863], [10.245, 3.585, 15.547], [7.502, 10.391, 16.238], [2.178, 7.699, 15.939], [1.671, 2.052, 16.502]]}, "notes_on_the_results": {"known_limit": "Where our DFT code holds a lanthanide's 4f shell in the core, it uses pslibrary's PAW files with an added f projector. That projector was set by agreement with VASP, so a repeat in VASP isn't wholly independent. "}, "run_times": ["melt and quench of 2 cells with the learned potential PET-MAD, 64 runs (161 atoms): 1,930 to 5,712 s each on 4 vCPUs (AMD EPYC, Intel Xeon).", "r²SCAN relaxation in our DFT code, 128 runs (161 atoms): 146 to 1,354 s each on 16 vCPUs (AMD EPYC, Intel Xeon).", "HSE06 single point in our DFT code, 4 runs (161 atoms): 535 to 1,103 s each on 16 vCPUs (AMD EPYC, Intel Xeon)."]}